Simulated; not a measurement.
{"material": "P6₃/mmc Pt₂Si₃(0001) on Pm-3m NdZn(111)", "family": "joints between two conductors", "design": {"substrate": "NdZn", "film": "Pt2Si3", "fit": 1}, "method": "One abrupt interface between two stoichiometric slabs in vacuum, at 0 K, with the film strained to the substrate. Indices are on the axes of each space group's standard setting. Each crystal was relaxed beforehand in r²SCAN+rVV10 in VASP. The learned potential PET-MAD ranked its faces and endings, and with D3 chose the arrangement, and but for magnetic metals and some other magnets set the film's thinning and inner displacements and each slab's far face, which DFT holds as they are. r²SCAN+rVV10 in our DFT code (PAW, 480 eV, dipole correction) relaxed up to 6 Å on each side of the interface, and the same atoms of each slab alone, for up to three pairs of endings. The values are those of the pair with the highest work of separation less the cost of its two cuts, which is the potential's less what the bare slabs gain in DFT.", "check_against_measurements": {"summary": "The works were compared with published values for 30 pairs. The 6 pairs of solid elements, whose values rest on estimated surface energies, were 0.27 J/m² off (root mean square), but the 24 of a metal on a carbide, nitride or boride, mostly measured as liquid drops and then raised by 28% (the median by which the solid metals' calculated surface energies exceed their liquids' measured surface tensions), were 1.3 J/m² too high on average, and their differences hardly beat predicting none (1.15 against 1.26 J/m²). The work functions of 41 faces, nearly all of elements, were 0.31 eV off, and 0.11 eV too low on average. Works between other compounds, and the distance, are unchecked. About a fifth of the library was added after this comparison: most of its magnets, ordered alloys and semimetals, every crystal of over 24 atoms, and those with Pr, Nd or a noble gas.", "properties": {"work of separation": {"bar": "missed, with an error in a change of 1.18 J/m², against a bar of 0.45 and 1.44 for predicting no change", "least_change_taken_as_resolved": "1.45 J/m²"}, "contact potential": {"bar": "missed, with an error in a change of 0.41 eV, against a bar of 0.30 and 0.82 for predicting no change", "least_change_taken_as_resolved": "0.45 eV"}}}, "warnings": ["The 4f electrons of Nd are held in the core, as for a trivalent atom, by pslibrary's PAW files with an added f projector that was set by agreement with VASP.", "Nothing tests whether the two crystals would react, or whether this interface could be grown. Other faces, endings or oxygen contents can give very different values."], "caution": "Some of these results are doubtful; see the notes after them.", "substrate": {"formula": "NdZn", "space_group": "Pm-3m", "lattice_lengths_A": [3.652, 3.652, 3.652], "face": "(111)", "cells_in_the_ending": 1, "outer_planes_before_relaxing": "Zn, Nd at 1.1 Å, Zn at 2.1 Å", "bare_work_function_eV": 3.71}, "film": {"formula": "Pt2Si3", "space_group": "P6_3/mmc", "lattice_lengths_A": [3.903, 3.903, 12.003], "face": "(0001)", "cells_in_the_ending": 1, "outer_planes_before_relaxing": "Pt, Si at 0.9 Å, Si at 2.4 Å", "note": "The lattice lengths are the unstrained crystal's, and the bare levels the strained film's.", "bare_work_function_eV": 4.4}, "fit": "7 cells of Pt₂Si₃(0001) on 4 of NdZn(111), with [1-540] along [10-1], in 92.4 Å² and 118 atoms; the film is strained by +0.0% and +0.0% in the plane and +0.1% along its normal", "values": {"work_of_separation_J_per_m2": 2.97, "shortest_distance_across_A": 2.4, "contact_potential_eV": 0.69}, "standard_errors": {}, "definitions": {"work_of_separation_J_per_m2": "The energy to part the interface into two relaxed slabs, with the film still strained.", "shortest_distance_across_A": "The shortest distance between an atom of the substrate and one of the film.", "contact_potential_eV": "The film's work function less the substrate's, on the bare faces that join."}, "search": ["the learned potential PET-MAD, with D3's dispersion, relaxed 96 placings of 6 pairs of endings, and has a work of separation of 2.93 J/m² for this one", "NdZn ends, before relaxing and in one cell of its face, in Zn, Nd at 1.1 Å, Zn at 2.1 Å", "Pt₂Si₃ ends, before relaxing and in one cell of its face, in Pt, Si at 0.9 Å, Si at 2.4 Å", "the potential has no spin, and was given La in place of Nd"], "other_endings": ["in the same DFT with Pt₂Si₃ ending in Si, Pt at 0.9 Å, Si at 2.2 Å, which ranks 0.24 J/m² behind: contact potential +0.68 eV and work of separation 2.67 J/m² (its joined cell's furthest atom, of Nd, moved 1.31 Å; less sure, for a rearranged joined cell and a slab that may have changed form)", "in the same DFT with Pt₂Si₃ ending in Si, Pt at 1.4 Å, Si at 2.2 Å, which ranks 0.40 J/m² behind: contact potential +0.46 eV and work of separation 2.59 J/m² (its joined cell's furthest atom, of Nd, moved 1.43 Å; less sure, for a rearranged joined cell)"], "bonding": "shortest distance across 2.40 Å (Si–Zn, the film's atom first); contacts within 1.17 times their covalent radii and 0.7 Å of both atoms' shortest: Si–Zn 2.2 per nm² at 2.40–2.72 Å, Pt–Zn 17.3 per nm² at 2.56–2.77 Å, Si–Nd 6.5 per nm² at 3.01–3.28 Å, Pt–Nd 9.7 per nm² at 3.03–3.19 Å", "structure": {"cell_A": [[10.329, 0.0, 0.0], [-5.165, 8.945, 0.0], [0.0, 0.0, 36.0]], "symbols": "Nd Zn Nd Zn Nd Zn Nd Zn Nd Zn Nd Zn Nd Zn Nd Zn Nd Zn Nd Zn Nd Zn Nd Zn Nd Zn Nd Zn Nd Zn Nd Zn Nd Zn Nd Zn Nd Zn Nd Zn Nd Zn Nd Zn Nd Zn Nd Zn Si Pt Si Si Pt Si Pt Si Si Pt Si Pt Si Si Pt Si Pt Si Si Pt Si Pt Si Si Pt Si Pt Si Si Pt Si Pt Si Si Pt Si Pt Si Si Pt Si Pt Si Si Pt Si Pt Si Si Pt Si Pt Si Si Pt Si Pt Si Si Pt Si Pt Si Si Pt Si Pt Si Si Pt", "substrate_atoms": 48, "positions_from_the_learned_potential_A": [[5.15, 8.93, 6.55], [-0.01, 2.97, 7.52], [2.57, 1.48, 8.64], [5.16, 8.94, 9.65], [-0.0, 2.98, 10.81], [2.58, 1.49, 11.91], [10.33, 0.0, 12.96], [0.01, 3.0, 13.88], [2.44, 1.6, 15.05], [-4.62, 8.79, 16.78], [-0.01, 3.02, 17.67], [2.76, 0.74, 18.16], [7.73, 4.46, 6.55], [-2.59, 7.44, 7.52], [-0.01, 5.95, 8.64], [7.74, 4.47, 9.65], [-2.58, 7.45, 10.81], [-0.0, 5.96, 11.91], [-2.58, 4.47, 12.96], [-2.54, 7.52, 14.0], [-0.02, 5.82, 15.04], [7.26, 4.05, 16.66], [-2.27, 6.86, 17.11], [0.56, 6.5, 18.18], [-0.01, 8.93, 6.55], [5.15, 2.97, 7.52], [7.74, 1.48, 8.64], [-0.0, 8.94, 9.65], [5.16, 2.98, 10.81], [7.75, 1.49, 11.91], [5.16, 0.0, 12.96], [5.23, 2.92, 14.03], [7.96, 1.49, 15.03], [-0.04, 8.94, 16.39], [4.51, 2.96, 17.08], [7.02, 1.73, 18.15], [2.57, 4.46, 6.55], [2.57, 7.44, 7.52], [5.15, 5.95, 8.64], [2.58, 4.47, 9.65], [2.58, 7.45, 10.81], [5.16, 5.96, 11.91], [2.58, 4.47, 12.96], [2.5, 7.46, 13.98], [5.15, 6.0, 14.81], [2.45, 5.05, 16.76], [2.87, 8.03, 17.09], [5.14, 5.97, 17.77], [-0.0, 2.94, 29.45], [8.85, 1.23, 28.66], [8.11, 3.36, 27.71], [8.85, 1.24, 26.16], [8.12, 3.37, 25.31], [0.0, 2.96, 24.04], [8.14, 3.24, 22.64], [8.93, 1.07, 21.88], [8.33, 3.03, 20.25], [9.1, 0.9, 19.48], [-2.95, 5.5, 29.45], [5.9, 3.79, 28.66], [5.16, 5.92, 27.71], [5.9, 3.79, 26.16], [5.16, 5.92, 25.31], [-2.94, 5.51, 23.91], [5.18, 5.97, 22.61], [6.06, 3.92, 21.7], [5.17, 5.97, 20.18], [6.38, 4.04, 19.32], [6.64, 1.66, 29.45], [-0.0, 8.9, 28.66], [4.42, 2.09, 27.71], [-0.0, 8.9, 26.16], [4.43, 2.09, 25.31], [6.66, 1.62, 24.0], [4.6, 2.19, 22.54], [5.17, 0.02, 21.58], [4.71, 2.26, 20.06], [5.17, 0.02, 19.15], [4.43, 8.05, 29.45], [2.95, 6.35, 28.66], [2.21, 8.48, 27.71], [2.95, 6.35, 26.16], [2.21, 8.48, 25.31], [4.44, 8.1, 23.91], [2.17, 8.37, 22.55], [2.95, 6.24, 21.73], [2.18, 8.23, 20.07], [2.88, 5.91, 19.35], [3.69, 4.22, 29.45], [2.21, 2.51, 28.66], [1.47, 4.64, 27.71], [2.21, 2.52, 26.16], [1.48, 4.65, 25.31], [3.68, 4.25, 23.91], [1.31, 4.75, 22.65], [2.37, 2.73, 21.87], [1.04, 4.71, 20.25], [2.43, 2.97, 19.47], [2.95, 0.38, 29.45], [-3.69, 7.62, 28.66], [0.73, 0.81, 27.71], [-3.69, 7.63, 26.16], [0.74, 0.81, 25.31], [2.99, 0.46, 24.01], [0.88, 0.98, 22.64], [-3.8, 7.77, 21.73], [0.97, 1.24, 20.24], [-4.08, 7.98, 19.34], [0.74, 6.77, 29.45], [-0.74, 5.07, 28.66], [-1.48, 7.2, 27.71], [-0.74, 5.07, 26.16], [-1.48, 7.2, 25.31], [0.68, 6.82, 24.0], [-1.57, 7.39, 22.55], [-0.95, 5.17, 21.9], [-1.71, 7.45, 20.07], [-1.19, 5.11, 19.51]], "relaxed_positions_A": [[5.15, 8.93, 6.55], [-0.01, 2.97, 7.52], [2.57, 1.48, 8.64], [5.16, 8.94, 9.65], [-0.0, 2.98, 10.81], [2.58, 1.49, 11.91], [10.33, 0.0, 12.96], [0.01, 2.98, 13.86], [2.46, 1.45, 15.01], [-4.71, 8.84, 16.84], [0.02, 2.99, 17.52], [2.75, 0.79, 18.06], [7.73, 4.46, 6.55], [-2.59, 7.44, 7.52], [-0.01, 5.95, 8.64], [7.74, 4.47, 9.65], [-2.58, 7.45, 10.81], [0.0, 5.96, 11.91], [-2.58, 4.47, 12.96], [-2.55, 7.46, 13.89], [0.07, 5.87, 15.0], [7.41, 4.13, 16.84], [-2.3, 7.0, 17.02], [0.52, 6.45, 18.03], [-0.01, 8.93, 6.55], [5.15, 2.97, 7.52], [7.74, 1.48, 8.64], [-0.0, 8.94, 9.65], [5.16, 2.98, 10.81], [7.75, 1.49, 11.91], [5.16, 0.0, 12.96], [5.15, 2.95, 13.9], [7.81, 1.61, 15.0], [0.01, 8.95, 16.32], [4.61, 2.97, 17.03], [7.04, 1.7, 18.05], [2.57, 4.46, 6.55], [2.57, 7.44, 7.52], [5.15, 5.95, 8.64], [2.58, 4.47, 9.65], [2.58, 7.45, 10.81], [5.16, 5.96, 11.91], [2.58, 4.47, 12.96], [2.56, 7.47, 13.92], [5.19, 5.97, 14.85], [2.45, 4.95, 16.77], [2.84, 7.93, 17.04], [5.16, 5.95, 17.75], [0.35, 2.95, 29.34], [9.2, 1.24, 28.55], [8.47, 3.37, 27.6], [9.21, 1.25, 26.05], [8.47, 3.38, 25.2], [0.26, 2.97, 24.04], [8.13, 3.21, 22.52], [8.84, 1.03, 21.68], [8.31, 2.99, 20.08], [9.12, 0.85, 19.3], [-2.6, 5.5, 29.34], [6.25, 3.8, 28.55], [5.51, 5.93, 27.6], [6.26, 3.8, 26.05], [5.52, 5.93, 25.2], [-2.71, 5.47, 23.87], [5.06, 5.96, 22.54], [6.0, 3.88, 21.67], [5.13, 5.96, 20.15], [6.31, 3.99, 19.31], [6.99, 1.67, 29.34], [0.35, 8.91, 28.55], [4.78, 2.09, 27.6], [0.35, 8.91, 26.05], [4.78, 2.1, 25.2], [6.85, 1.55, 23.86], [4.5, 2.16, 22.45], [5.07, -0.01, 21.48], [4.69, 2.23, 19.97], [5.16, -0.01, 19.07], [4.78, 8.06, 29.34], [3.3, 6.35, 28.55], [2.56, 8.48, 27.6], [3.3, 6.36, 26.05], [2.57, 8.49, 25.2], [4.7, 8.09, 23.92], [2.05, 8.36, 22.43], [2.85, 6.2, 21.66], [2.17, 8.22, 19.97], [2.85, 5.91, 19.29], [4.04, 4.23, 29.34], [2.56, 2.52, 28.55], [1.83, 4.65, 27.6], [2.57, 2.52, 26.05], [1.83, 4.65, 25.2], [3.96, 4.21, 23.97], [1.13, 4.73, 22.52], [2.28, 2.73, 21.75], [0.99, 4.7, 20.11], [2.44, 2.98, 19.36], [3.3, 0.39, 29.34], [-3.34, 7.63, 28.55], [1.09, 0.82, 27.6], [-3.34, 7.64, 26.05], [1.09, 0.82, 25.2], [3.21, 0.43, 23.89], [0.74, 0.97, 22.54], [-3.89, 7.76, 21.65], [0.97, 1.23, 20.12], [-4.06, 7.96, 19.29], [1.09, 6.78, 29.34], [-0.39, 5.08, 28.55], [-1.13, 7.21, 27.6], [-0.38, 5.08, 26.05], [-1.12, 7.21, 25.2], [0.97, 6.76, 24.0], [-1.69, 7.33, 22.45], [-1.06, 5.16, 21.66], [-1.73, 7.41, 19.95], [-1.26, 5.09, 19.28]], "largest_force_eV_per_A": 0.045}, "notes_on_the_results": {"warnings": ["In the joined cell, through much of the slab of Pt₂Si₃, some distances between neighbours have changed by about 0.4 Å beyond any strain, so it may no longer have the structure that is named."]}, "run_times": ["structure search with the learned potential PET-MAD and D3 (118 atoms): 291 s on 16 vCPUs (Intel Xeon).", "r²SCAN+rVV10 relaxation of a slab in our DFT code, 7 runs (48 to 118 atoms): 52 to 740 s each on 16 vCPUs (AMD EPYC, Intel Xeon).", "r²SCAN+rVV10 single point of a slab in our DFT code, 7 runs (48 to 118 atoms): 48 to 399 s each on 16 vCPUs (AMD EPYC, Intel Xeon)."]}